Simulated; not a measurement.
{"material": "amorphous Si₆₄Na₂₇P₉ oxide", "family": "silicate glasses and oxynitrides", "design": {"base": "Si", "second": "Na", "second_percent": 27, "third": "P", "third_percent": 9, "fourth": null, "fourth_percent": 0, "nitrogen": 0}, "nominal_atomic_percent": {"Na": 10.23, "O": 62.12, "P": 3.41, "Si": 24.24}, "method": "One cell of this glass, which learned potentials quenched from the melt and DFT then relaxed. One cell's values scatter about the glass's. Springs kept the hot anions from pairing. So fast a quench leaves more disorder than a real glass has, and the composition may really crystallise or unmix. VASP then calculated the cells in r²SCAN+rVV10 at one k-point, without spin. A cell counts as relaxed if no force is over 0.15 eV/Å. A learned potential proposes how the ions follow a strain or a field, and directions in which it slides are pinned. That can leave one cell's modulus a fifth too high. The moduli are Voigt's averages, an upper bound. Neighbours are counted within 1.32 times the cation's usual distance to its three nearest anions, and their means are over the cations. The mean bond length averages each kind of bond's median. The formation energy is from the elements' crystals and molecules, whose runs had their own cutoff and k-meshes, with no correction. The electrons' responses are plain r²SCAN's. The spectrum is of independent electrons on a finer mesh, with the empty bands raised by HSE06's shift. Tauc's line is fitted where α is 30,000 to 200,000 per cm, and no gap is given where it ends well below the cells' lowest transitions. The index is at 633 nm, from ε∞ in a finite field, with that spectrum's dispersion.", "check_against_measurements": {"summary": "Against measurements on dense films and bulk glasses of oxides and oxynitrides, this method's mean error, and its root-mean-square error in a change, were: density 1% low and 5% (45 cases); Young's modulus 18% low and 21% (29 cases); index 1% high and 3% (34 cases); dielectric constant κ 3% low and 37% (76 cases); Tauc gap 13% low and 23% (31 cases, and 1 with no value). Over amorphous materials of all sorts, they were 1% high and 2% for 50 bond lengths, and 1% high and 13% for 53 coordination numbers. No formation energy or thermal conductivity was compared.", "properties": {"density": {"bar": "met", "least_change_taken_as_resolved": "12%"}, "Young's modulus": {"bar": "missed, with an error in a change of 21% (23% among films), against a bar of 11% and 64% for predicting no change", "least_change_taken_as_resolved": "26%"}, "refractive index": {"bar": "missed, with an error in a change of 4.1% among films, against a bar of 3.5% and 19% for predicting no change", "least_change_taken_as_resolved": "7%"}, "dielectric constant κ": {"bar": "missed, with an error in a change of 37% (45% among films), against a bar of 15% and 90% for predicting no change", "least_change_taken_as_resolved": "57%"}, "Tauc gap": {"bar": "missed, with an error in a change of 23%, against a bar of 9% and 39% for predicting no change", "least_change_taken_as_resolved": "26%"}, "mean bond length": {"bar": "missed, with an error in a change of 2.7% among films, against a bar of 2% and 22% for predicting no change", "least_change_taken_as_resolved": "4%"}, "mean coordination number": {"bar": "missed, with an error in a change of 13% (15% among films), against a bar of 10% and 69% for predicting no change", "least_change_taken_as_resolved": "17%"}}}, "atoms_in_the_cell": {"Na": 11, "O": 63, "P": 3, "Si": 25}, "density_g_per_cm3": 2.345, "youngs_modulus_gpa": 57.332, "mean_coordination": 4.282, "mean_bond_length_angstrom": 1.879, "formation_energy_ev_per_atom": -2.795, "static_dielectric_constant": 5.188, "refractive_index": 1.481, "tauc_gap_ev": 6.401, "bulk_modulus_gpa": 35.733, "shear_modulus_gpa": 23.257, "electronic_dielectric_constant": 2.169, "hse06_gap_between_levels_at_gamma_ev": 5.221, "failures": [], "structure_from_the_learned_potential": {"cubic_cell_side_angstrom": 11.359, "positions_angstrom": {"Na": [[10.533, 9.695, 1.267], [8.928, 10.365, 6.582], [8.53, 6.365, 3.233], [5.612, 9.898, 7.954], [1.507, 7.156, 9.566], [7.961, 0.753, 0.964], [4.933, 5.916, 4.017], [4.725, 6.121, 9.328], [2.928, 11.285, 2.798], [6.351, 10.222, 2.729], [6.604, 7.944, 5.002]], "O": [[6.276, 0.73, 6.291], [9.61, 7.012, 0.111], [6.481, 7.537, 2.506], [7.27, 8.191, 0.021], [5.884, 4.068, 10.102], [2.498, 8.87, 6.344], [9.659, 8.369, 3.085], [10.218, 3.562, 6.25], [9.464, 9.364, 10.455], [10.454, 10.66, 8.594], [5.051, 8.117, 6.565], [7.175, 5.721, 4.919], [4.277, 2.233, 5.623], [9.332, 2.06, 4.253], [8.343, 4.894, 9.721], [4.175, 10.542, 9.858], [8.355, 7.4, 9.101], [1.715, 3.261, 10.333], [4.934, 7.111, 0.273], [7.215, 3.317, 6.215], [0.521, 5.497, 10.976], [4.37, 5.182, 2.107], [1.439, 10.912, 7.472], [6.741, 2.098, 8.508], [7.043, 5.654, 0.575], [0.546, 5.638, 6.228], [7.979, 10.37, 8.647], [0.095, 6.037, 2.298], [4.344, 3.153, 8.162], [3.276, 0.075, 0.49], [7.963, 3.171, 0.191], [9.889, 4.755, 1.001], [0.208, 4.164, 8.409], [0.146, 0.926, 3.244], [8.036, 9.568, 4.678], [2.569, 4.057, 6.393], [8.737, 1.387, 6.804], [8.903, 10.718, 2.592], [1.686, 10.938, 4.893], [0.437, 1.588, 8.746], [11.106, 1.077, 5.846], [3.076, 6.55, 5.572], [5.989, 11.211, 0.625], [1.341, 10.821, 10.05], [9.692, 5.774, 7.572], [9.823, 2.144, 1.587], [1.847, 4.992, 4.009], [3.136, 7.06, 8.183], [9.172, 0.461, 10.459], [5.069, 4.701, 6.156], [7.043, 5.61, 7.594], [11.182, 3.568, 3.345], [1.562, 9.518, 2.016], [2.689, 7.229, 1.672], [2.553, 8.839, 11.154], [3.089, 5.423, 11.103], [3.861, 11.159, 6.465], [1.622, 4.025, 1.52], [0.474, 7.786, 0.555], [4.865, 0.122, 4.005], [10.456, 2.96, 10.509], [4.863, 1.683, 10.335], [10.423, 10.239, 4.611]], "P": [[9.138, 10.657, 9.549], [1.785, 8.356, 1.122], [9.167, 9.666, 3.665]], "Si": [[5.445, 2.721, 9.272], [0.576, 11.358, 8.718], [10.451, 2.166, 3.068], [0.167, 0.062, 4.631], [10.855, 6.166, 0.746], [2.761, 10.398, 10.686], [7.188, 1.887, 6.963], [2.015, 5.354, 5.574], [6.703, 4.88, 6.146], [0.342, 2.992, 9.5], [10.86, 4.77, 7.098], [8.646, 7.952, 10.602], [1.775, 4.512, 11.346], [4.793, 0.24, 11.085], [3.845, 6.153, 1.043], [0.854, 4.687, 2.801], [4.831, 0.693, 5.456], [8.361, 5.911, 8.467], [7.266, 4.478, 10.873], [6.424, 7.151, 0.984], [9.579, 3.294, 0.448], [2.424, 10.442, 6.285], [9.826, 2.077, 5.81], [4.067, 3.501, 6.586], [3.547, 7.646, 6.765]]}}, "structure_relaxed_by_dft": {"cubic_cell_side_angstrom": 11.334, "positions_angstrom": {"Na": [[10.528, 9.72, 1.222], [8.914, 10.321, 6.559], [8.46, 6.382, 3.184], [5.624, 9.859, 7.971], [1.496, 7.119, 9.561], [7.937, 0.744, 0.975], [4.919, 5.921, 4.006], [4.726, 6.09, 9.291], [2.937, 11.256, 2.799], [6.336, 10.183, 2.73], [6.575, 7.947, 4.97]], "O": [[6.273, 0.741, 6.287], [9.589, 7.005, 0.104], [6.45, 7.551, 2.499], [7.252, 8.198, 0.016], [5.855, 4.077, 10.083], [2.515, 8.833, 6.319], [9.631, 8.355, 3.025], [10.233, 3.537, 6.242], [9.44, 9.364, 10.417], [10.411, 10.657, 8.561], [5.064, 8.077, 6.582], [7.141, 5.719, 4.896], [4.247, 2.207, 5.608], [9.318, 2.03, 4.253], [8.319, 4.885, 9.693], [4.154, 10.521, 9.847], [8.339, 7.393, 9.073], [1.721, 3.243, 10.302], [4.914, 7.122, 0.255], [7.216, 3.322, 6.212], [0.513, 5.478, 10.955], [4.382, 5.183, 2.092], [1.437, 10.861, 7.461], [6.74, 2.103, 8.509], [7.024, 5.663, 0.57], [0.545, 5.645, 6.206], [7.942, 10.36, 8.621], [0.098, 6.014, 2.303], [4.326, 3.119, 8.148], [3.252, 0.095, 0.503], [7.933, 3.163, 0.19], [9.848, 4.75, 1.003], [0.21, 4.194, 8.406], [0.158, 0.9, 3.22], [8.033, 9.546, 4.643], [2.544, 4.036, 6.392], [8.738, 1.382, 6.813], [8.91, 10.716, 2.577], [1.711, 10.9, 4.878], [0.43, 1.602, 8.686], [11.103, 1.045, 5.83], [3.088, 6.523, 5.562], [5.966, 11.151, 0.644], [1.313, 10.821, 10.036], [9.647, 5.756, 7.526], [9.797, 2.133, 1.582], [1.863, 4.962, 4.001], [3.119, 7.026, 8.175], [9.13, 0.479, 10.428], [5.045, 4.673, 6.139], [6.999, 5.607, 7.579], [11.168, 3.539, 3.343], [1.552, 9.495, 2.04], [2.682, 7.22, 1.671], [2.524, 8.836, 11.146], [3.081, 5.424, 11.069], [3.87, 11.121, 6.48], [1.628, 4.01, 1.515], [0.468, 7.763, 0.572], [4.866, 0.085, 4.01], [10.435, 2.952, 10.487], [4.86, 1.682, 10.336], [10.423, 10.184, 4.581]], "P": [[9.102, 10.653, 9.518], [1.77, 8.342, 1.136], [9.161, 9.646, 3.632]], "Si": [[5.433, 2.716, 9.264], [0.562, 0.011, 8.686], [10.43, 2.142, 3.059], [0.187, 0.037, 4.609], [10.827, 6.153, 0.753], [2.733, 10.392, 10.671], [7.19, 1.892, 6.963], [2.014, 5.338, 5.563], [6.675, 4.876, 6.128], [0.34, 2.994, 9.472], [10.843, 4.769, 7.079], [8.63, 7.951, 10.575], [1.775, 4.496, 11.316], [4.776, 0.238, 11.079], [3.837, 6.153, 1.032], [0.858, 4.664, 2.801], [4.83, 0.677, 5.457], [8.33, 5.903, 8.438], [7.244, 4.476, 10.852], [6.401, 7.161, 0.973], [9.551, 3.285, 0.446], [2.434, 10.405, 6.28], [9.829, 2.055, 5.807], [4.042, 3.474, 6.574], [3.553, 7.611, 6.76]]}}, "run_times": ["melt and quench on the learned potential PET-MAD-S 1.6 (with VASP's single points, to correct its pressure), 6 runs (96 to 102 atoms): 7,383 to 9,836 s each on 4 vCPUs (AMD EPYC).", "r²SCAN+rVV10 relaxation in VASP, 6 runs (96 to 102 atoms): 578 to 1,859 s each on 16 vCPUs (AMD EPYC, Intel Xeon).", "r²SCAN response to a field in VASP, 4 runs (101 to 102 atoms): 888 to 1,616 s each on 16 vCPUs (AMD EPYC, Intel Xeon).", "r²SCAN+rVV10 force constants in VASP, 4 runs (101 to 102 atoms): 886 to 1,387 s each on 16 vCPUs (AMD EPYC, Intel Xeon).", "r²SCAN+rVV10 elastic constants in VASP, 6 runs (96 to 102 atoms): 1,372 to 2,211 s each on 16 vCPUs (AMD EPYC, Intel Xeon).", "HSE06 levels in VASP, 4 runs (101 to 102 atoms): 138 to 201 s each on 16 vCPUs (AMD EPYC, Intel Xeon).", "r²SCAN optical spectrum in VASP, 4 runs (101 to 102 atoms): 344 to 615 s each on 16 vCPUs (Intel Xeon).", "r²SCAN response to a field in VASP (again, by damped steps, as the Born charges had missed their sum rule), 2 runs (101 to 102 atoms): 1,232 to 1,292 s each on 16 vCPUs (Intel Xeon)."]}